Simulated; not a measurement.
{"formula": "YCuS2", "space_group": "P2/m", "property": "dielectric response", "method": {"name": "r²SCAN perturbation theory, at 0 K", "program": "dft", "known_error": "In our tests against measurements, in r²SCAN, electronic permittivities over 5, in transition metals' compounds, were typically 16% too high (12 crystals), and static ones under 20 in those compounds were 13% off (10, mostly measured at room temperature)."}, "notes": ["In our tests on crystals that have gaps under 1.5 eV and no Pb or Bi, the electronic permittivity was up to 40% off.", "Our six compounds of Cu had electronic permittivities 15 to 38% too high.", "The indices and the reflectance, at normal incidence, hold well below the gap and above the vibrations, and the polarisability is by Clausius and Mossotti's relation. A single permittivity is a mean over directions, and the single index and the reflectance follow from the mean electronic permittivity. The principal indices are listed lowest first, and the birefringence is their spread.", "Tensors have x along a and y in the plane of a and b, and a Born tensor is that of the atom at its site's listed position, with a row for each direction of the field. An element's sites are numbered in the structure's order.", "The listed frequencies are harmonic, at Γ and transverse, with each degenerate set given once. Stability away from Γ wasn't calculated.", "The remaining notes are on the crystal's structure and ground state.", "r²SCAN puts Cu's and Ag's filled d levels too high, so such a compound's gap is typically 0.6 to 1.1 eV too narrow, and can close."], "caution": "Some of these results are doubtful; see the notes after them.", "values": {"static_permittivity": 14.0, "electronic_permittivity": 7.49, "ionic_permittivity": 6.53, "refractive_index": 2.74, "principal_refractive_indices": [2.662, 2.773, 2.774], "birefringence": 0.112, "reflectance_below_the_gap": 0.216, "electronic_polarisability_Å3_per_formula_unit": 13.3, "static_permittivity_tensor": [[10.5, 0, -0.2], [0, 15.6, 0], [-0.2, 0, 16.0]], "electronic_permittivity_tensor": [[7.62, 0, 0.2], [0, 7.69, 0], [0.2, 0, 7.16]], "born_charges_e": [{"site": "Y1", "mean": 4.22, "tensor": [[2.97, 0, -0.23], [0, 4.31, 0], [0.51, 0, 5.37]]}, {"site": "Y2", "mean": 3.46, "tensor": [[3.3, 0, 0.26], [0, 4.04, 0], [-0.37, 0, 3.03]]}, {"site": "Cu", "mean": 0.65, "tensor": [[0.67, 0, -0.03], [0, 0.68, 0], [-0.05, 0, 0.6]]}, {"site": "S1", "mean": -2.28, "tensor": [[-2.24, 0, 0.14], [0, -2.06, 0], [0.37, 0, -2.54]]}, {"site": "S2", "mean": -2.21, "tensor": [[-1.56, 0, -0.13], [0, -2.8, 0], [-0.39, 0, -2.26]]}], "infrared_active_frequencies_cm-1": [84, 97, 112, 118, 150, 181, 216, 217, 261, 261, 279, 307], "permittivity_that_each_adds": [0.01, 0.01, 0.03, 0.55, 0.11, 1.25, 1.54, 1.62, 0.54, 0.15, 0.54, 0.18], "other_optical_frequencies_cm-1": [85, 86, 119, 212, 227, 240, 270, 296, 334], "highest_polar_longitudinal_frequency_cm-1": 333}, "structure": {"cell": {"a": 6.16, "b": 3.905, "c": 6.794, "beta": 90.45}, "sites": [["Y", "1a", 0, 0, 0], ["Y", "1f", 0, 0.5, 0.5], ["Cu", "2m", 0.3752, 0, 0.327], ["S", "2m", 0.2502, 0, 0.6645], ["S", "2n", 0.2521, 0.5, 0.1719]], "relaxed_in": "r²SCAN", "starting_structure": "a calculated one from the Alexandria database"}, "ground_state": {"method": "r²SCAN", "program": "dft", "energy_above_hull_meV_per_atom": 7, "magnetic_order": "none"}, "notes_on_the_results": {"notes": ["The k-mesh may be coarse for the vibrations. It wasn't refined further, since a small error in their forces would change the static permittivity by under 4%.", "Of the 6.53 that the ions add to the mean permittivity, 1.62 comes from the vibration at 217 cm⁻¹ (kinetic energy 59% S and 36% Y), 1.54 from that at 216 cm⁻¹ (61% S and 39% Y) and 1.25 from that at 181 cm⁻¹ (69% Y, 19% S and 12% Cu). The lowest vibration that adds 0.1 or more is at 118 cm⁻¹ (83% Y and 13% Cu), and adds 0.55. The polar vibrations' mean frequency, weighted by what each adds and taken over inverse squares, is 196 cm⁻¹.", "The lowest optical vibration's kinetic energy is 48% Cu and 45% Y, and the highest one's 96% S.", "The structure's symmetry forbids piezoelectricity.", "The remaining notes are on the crystal's structure and ground state.", "The crystal lies 7 meV per atom above another structure of this formula, one from the Materials Project in space group Pnma."]}, "run_times": {"this_property": ["r²SCAN DFPT Γ-point phonons, permittivity and Born charges with their ground state (8 atoms, 90 k-points, further k-points of its own for the field's response): 68 s on 16 vCPUs (Intel Xeon)."]}}